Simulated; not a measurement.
{"formula": "Nb6Mn5Fe", "space_group": "Immm", "property": "altermagnetism and spin splitting", "method": {"name": "r²SCAN", "program": "dft", "known_error": "Its classing of a given order agreed with a second analysis for all 137 antiferromagnets in our tests, so it is as sure as the calculated order and structure."}, "notes": ["In the calculated order, spins are opposed in all of the Fe–Fe pairs at 4.32 Å and in none at 6.11 Å. The real crystal's pattern can be another.", "The remaining notes are on the crystal's structure and ground state.", "r²SCAN puts the magnetic metals Cr, Fe and Co too low in energy beside many of their compounds, so one that has been made can seem unstable, most of all where that element is among its competing phases.", "r²SCAN can give a metal moments that are too large, or that the real one lacks, and can choose the wrong order."], "values": {"is_altermagnet": false, "largest_spin_moment_within_a_sphere_μB": 1.79}, "structure": {"cell": {"a": 4.32, "b": 6.108, "c": 12.962}, "sites": [["Nb", "4g", 0, 0.2487, 0], ["Nb", "8l", 0, 0.2506, 0.3328], ["Mn", "2b", 0, 0.5, 0.5], ["Mn", "4i", 0, 0, 0.1669], ["Mn", "4j", 0.5, 0, 0.3334], ["Fe", "2c", 0.5, 0.5, 0]], "relaxed_in": "r²SCAN", "starting_structure": "a calculated one from the Alexandria database"}, "ground_state": {"method": "r²SCAN", "program": "dft", "energy_above_hull_meV_per_atom": 82, "magnetic_order": "antiferromagnetic"}, "notes_on_the_results": {"notes": ["It isn't an altermagnet, since a translation takes one spin's atoms to the other's, which makes the two spins' bands the same at every k-point. None of the orders that were searched is one."]}}